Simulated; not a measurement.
{"formula": "Ba2HfSnO6", "space_group": "Fm-3m", "property": "spin–orbit splittings at the band edges", "method": {"name": "r²SCAN with spin–orbit coupling", "program": "our DFT code", "known_error": "In our tests on 11 semiconductors with no atom heavier than tellurium, r²SCAN's split-off energies were typically 5% under the measured ones (in Carrier and Wei, arXiv:cond-mat/0403409), while its gaps are usually too narrow, and its spin splittings have had only one test against measurement (Sakano et al., arXiv:1205.3005)."}, "notes": ["The bands, and so the gap, were made self-consistent with spin–orbit coupling, with no atom moved.", "The crystal has an inversion, which with time reversal keeps every level twofold, so no band's spins are split.", "The remaining notes are on the crystal's structure and ground state.", "The gap in r²SCAN is typically 20 to 30% too narrow, by our tests."], "values": {"r²SCAN_gap_without_the_coupling_eV": 4.85, "r²SCAN_gap_with_the_coupling_eV": 4.85, "valence_top_at": "Γ", "conduction_bottom_at": "Γ", "valence_split_off_energy_eV": 0.018, "valence_spin_splitting_meV": 0, "valence_spin_splitting_coefficient_α_eV_Å": 0, "conduction_spin_splitting_meV": 0, "conduction_spin_splitting_coefficient_α_eV_Å": 0}, "structure": {"cell": {"a": 8.304}, "sites": [["Ba", "8c", 0.25, 0.25, 0.25], ["Hf", "4a", 0, 0, 0], ["Sn", "4b", 0.5, 0.5, 0.5], ["O", "24e", 0.2505, 0, 0]], "relaxed_in": "r²SCAN", "starting_structure": "a calculated one from the Alexandria database"}, "ground_state": {"method": "r²SCAN", "program": "our DFT code", "energy_above_hull_meV_per_atom": 0, "magnetic_order": "none"}, "repeats": [{"of": "a study of the band edges with spin–orbit coupling", "report": ["VASP calculated the crystal again in r²SCAN with spin–orbit coupling, self-consistently and with no atom moved. VASP's levels were taken at the k-points of our DFT code's edges. The bands without the coupling are our DFT code's.", "Band gap with the coupling: 4.85 eV, direct, at Γ.", "Without the coupling, the valence edge at Γ is a threefold level. With it, the edge there is fourfold, counting spins, and a twofold level lies 18 meV lower, which is the split-off energy.", "Without the coupling, the conduction edge isn't a threefold level that lies clear of the other bands, so it gets no split-off energy.", "The crystal has an inversion, which with time reversal keeps every level twofold, so no band's spins are split."]}], "notes_on_the_results": {"notes": ["Without the coupling, the valence edge at Γ is a threefold level. With it, the edge there is fourfold, counting spins, and a twofold level lies 18 meV lower, which is the split-off energy.", "Without the coupling, the conduction edge isn't a threefold level that lies clear of the other bands, so it gets no split-off energy."]}, "run_times": {"this_property": ["Our DFT code, r²SCAN+SOC single point with band energies (10 atoms, 4×4×4 k-mesh, with a search for the band edges over many further k-points): 7 s on 16 vCPUs (AMD EPYC)."]}}